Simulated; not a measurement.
{"formula": "CaAuIn4", "space_group": "Cmcm", "property": "Bader charges", "method": {"name": "r²SCAN, with Bader's analysis of the density", "program": "our DFT code", "known_error": "In our tests on over 100 crystals, our DFT code's and VASP's mean charges of an element differed by 0.01 e in the median, and by about 0.3 e at most, in perchlorates, where our DFT code's match a calculation with all the electrons."}, "notes": ["Sites are numbered by element in the order of the structure's list, and are given only where an element's atoms differ by 0.05 e or more.", "A Bader charge is not an oxidation state: in a salt it's usually smaller, and in an alloy it also counts how the atoms share the space.", "Our own script averages the atoms' charges, and gives any maximum of the density on a bond between two like atoms of a non-metal or metalloid to those atoms.", "Electrons between the atoms, as in an electride, count as an atom's unless the density has a maximum there.", "The values leave out spin–orbit coupling."], "values": {"mean_charges_e": {"Ca": 1.39, "Au": -1.29, "In": -0.03}, "charges_of_unlike_sites_e": {"In1": -0.27, "In2": -0.1, "In3": 0.14}, "mean_basin_volumes_Å3": {"Ca": 15.5, "Au": 27.0, "In": 26.2}}, "structure": {"cell": {"a": 4.548, "b": 16.798, "c": 7.71}, "sites": [["Ca", "4c", 0, 0.3705, 0.25], ["Au", "4c", 0, 0.7269, 0.25], ["In", "4a", 0, 0, 0], ["In", "4c", 0, 0.5599, 0.25], ["In", "8f", 0, 0.1784, 0.0491]], "relaxed_in": "r²SCAN", "starting_structure": "a calculated one from the Alexandria database"}, "ground_state": {"method": "r²SCAN", "program": "our DFT code", "energy_above_hull_meV_per_atom": 20, "magnetic_order": "none"}, "notes_on_the_results": {"notes": ["The remaining notes are on the crystal's structure and ground state.", "The crystal's relaxation began in space group P2_1/m with 12 atoms in the primitive cell, and ended within 0.03 Å of the higher symmetry of space group Cmcm."]}, "run_times": {"this_property": ["Our DFT code, r²SCAN single point with Bader charges (12 atoms, 330 k-points): 20 s on 16 vCPUs (AMD EPYC)."]}}